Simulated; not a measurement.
{"formula": "C13H11N3O3S", "space_group": "C2", "property": "effective masses", "method": {"name": "r²SCAN+rVV10 without spin–orbit coupling or phonons, as the bare bands' conductivity masses, averaged over each edge's carriers at 300 K", "program": "The DFT code and BoltzTraP2 26.3.1"}, "notes": ["A carrier's mass is the harmonic mean over directions.", "The distance to the next band is the least at one k-point, among the states within 0.1 eV of the edge.", "A density-of-states mass gives the effective density of states at 300 K, and can lie under the conductivity mass where a band isn't parabolic.", "Values are capped at 50 mₑ. A heavier mass is only rough, and the interpolation's noise can make it far too light.", "Coordinates of k are in the reciprocal axes of the conventional cell."], "caution": "Some of these results are doubtful; see the notes after them.", "structure": {"cell": {"a": 11.273, "b": 6.94, "c": 15.697, "beta": 100.71}, "sites": [["C", "4c", 0.0081, 0, 0.2467], ["C", "4c", 0.0358, 0.818, 0.7212], ["C", "4c", 0.085, 0.0071, 0.3971], ["C", "4c", 0.1018, 0.6943, 0.7779], ["C", "4c", 0.1176, 0.4632, 0.1085], ["C", "4c", 0.144, 0.4237, 0.6825], ["C", "4c", 0.1549, 0.5121, 0.7646], ["C", "4c", 0.1631, 1.0034, 0.0213], ["C", "4c", 0.1789, 0.2673, 0.412], ["C", "4c", 0.2004, 0.2514, 0.6731], ["C", "4c", 0.223, 0.418, 0.8379], ["C", "4c", 0.2205, 0.7405, 0.1727], ["C", "4c", 0.231, 0.6604, 0.2548], ["H", "4c", 0.0441, 0.4599, 0.145], ["H", "4c", 0.0861, 0.4137, 0.0426], ["H", "4c", 0.0906, 0.4899, 0.6257], ["H", "4c", 0.1157, 0.745, 0.8445], ["H", "4c", 0.0872, 0.0149, 0.055], ["H", "4c", 0.154, 0.8742, 0.9813], ["H", "4c", 0.1689, 0.1297, 0.9814], ["H", "4c", 0.1903, 0.3696, 0.1407], ["H", "4c", 0.1911, 0.1853, 0.6096], ["H", "4c", 0.1878, 0.5243, 0.2631], ["H", "4c", 0.2325, 0.3866, 0.4425], ["O", "4c", 0.009, 0.0625, 0.8265], ["O", "4c", 0.1604, 0.6546, 0.1001], ["O", "4c", 0.2249, 0.4993, 0.9163], ["N", "4c", 0.0767, 0.0931, 0.3188], ["N", "4c", 0.1371, 0.263, 0.3277], ["N", "4c", 0.1495, 0.1121, 0.4584], ["S", "4c", 0.0095, 0.7902, 0.3924]], "relaxed_in": "r²SCAN+rVV10", "starting_structure": "a measured one from the Crystallography Open Database"}, "values": {"electron_mass_mₑ": 3.2, "electron_masses_by_direction_mₑ": {"along b": 1.4, "at 3° from a": 5.6, "at 3° from the normal to the ab plane": "over 50"}, "electron_density_of_states_mass_mₑ": 4.5, "effective_density_of_conduction_states_at_300_K_per_cm3": 2.4e+20, "conduction_bottom_at": "Γ", "distance_to_the_next_conduction_band_eV": 0.01, "hole_mass_mₑ": 17, "hole_masses_by_direction_mₑ": {"at 2° from a": 12, "along b": 12, "at 2° from the normal to the ab plane": "over 50"}, "hole_density_of_states_mass_mₑ": 9.0, "effective_density_of_valence_states_at_300_K_per_cm3": 6.8e+20, "valence_top_at": "zone-boundary point k = (0, 0, 0.5)", "distance_to_the_next_valence_band_eV": 0.02}, "ground_state": {"method": "r²SCAN+rVV10", "program": "dft", "energy_above_hull_meV_per_atom": 310, "magnetic_order": "none"}, "notes_on_the_results": {"notes": ["Electrons, whose edge lies at Γ: 1.35 mₑ along b, 5.61 at 3° from a and 73 at 3° from the normal to the ab plane, with a harmonic mean of 3.22. Their density-of-states mass, with all bands and valleys, is 4.50 mₑ. At the edge's own wavevector, the next band lies 0.03 eV higher. Among the states within 0.1 eV of the edge, that vertical distance falls to about 0.01 eV.", "The valence band comes within 0.02 eV of its top at Γ too.", "Holes, whose edge lies at the zone-boundary point k = (0, 0, 0.5): 11.5 mₑ at 2° from a, 11.6 along b and 330 at 2° from the normal to the ab plane, with a harmonic mean of 17.0. Their band comes within 0.02 eV of that edge at Γ, where the gap counts as direct. Their density-of-states mass, with all bands and valleys, is 9.00 mₑ. At the edge's own wavevector, the next band lies 0.09 eV lower. Among the states within 0.1 eV of the edge, that vertical distance falls to about 0.02 eV.", "HSE06 puts a band edge in another valley, so the masses may differ from these.", "The remaining notes are on the crystal's structure and ground state.", "Its volume ends 6% smaller than in the measured structure from which it began. The calculation leaves out thermal and zero-point expansion.", "In our tests on crystals of molecules, so narrow a gap in r²SCAN+rVV10 was typically 25 to 40% narrower than HSE06's, which may itself be too narrow."], "on_the_method": {"known_error": "We have no test on crystals of molecules or on bands as narrow as its electrons' and holes', whose masses depend strongly on the functional, and whose real carriers often hop as small polarons."}}, "run_times": {"this_property": ["r²SCAN+rVV10 single point with band energies, 6 runs (62 atoms, 16 k-points): from 12 s (bands at 1 k-point) to 8.8 min (bands at 320 k-points) on 16 vCPUs, summing to 16 min.", "BoltzTraP2, band interpolation and Boltzmann transport (62 atoms, 6 bands, 459 irreducible k-points): 4 s on 4 vCPUs (AMD EPYC).", "Together these used 4.2 vCPU-hours."]}}